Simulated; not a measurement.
{"step": "CH3CCCCH2* → CH3CC* + CH2C*", "face": "RhAl(110)", "about": "Part of a network of reactions for the thermal atomic layer deposition of RhAl on itself. The slab was cut from the crystal at rev-vdW-DF2's lattice (a = 2.990 Å), and is 6.4 Å thick, with its lowest 50% of atoms held and Al and Rh outermost. In rev-vdW-DF2 it had the lowest surface energy of 8 endings of 5 low-index faces that aren't polar, each in its smallest cell, at chemical potentials midway between those of the film's equilibria with its two neighbouring solids. In rev-vdW-DF2's tests of this slab with Cl, CO and an adatom, a finer k-mesh than the energies' moved an energy of adsorption by up to 0.04 eV (2.3%), a wider cell (where the site was the same) by 0.009 eV (0.5%), and more held layers by 0.06 eV (3.7%), where the percentages are of those energies' mean size.", "method": "Plane-wave PAW DFT in our DFT code. rev-vdW-DF2 made the structures and vibrations, from starts that learned potentials proposed, and r²SCAN+rVV10, optB88-vdW and RPBE are single points on those structures. optB88-vdW is close kin to rev-vdW-DF2, so their agreement shows little, and RPBE has no dispersion, so it binds large fragments too weakly. A star marks what is adsorbed. Each fragment is alone in its cell on a clean face, where a film that grows is crowded and rough. Energies are electronic, with no zero-point energy unless they say so. The slab is Al32Rh32, with its lowest 32 atoms held, in a cell of 1.01 nm² by 22.5 Å, with a dipole correction. Its k-mesh is 2×2 shifted for structures and 3×3 for energies, which are extrapolated from a Gaussian smearing of 0.2 eV. Each energy had a search for lower electronic states. rev-vdW-DF2's also tested for a magnet, and the other methods have spin only where it found one. Wavenumbers are with the slab held still, so by the reduced mass the stretch of a bond to one of its atoms is too low, by up to about half where that atom is much the lighter. Reactants and products are each at their lowest found, and apart, from runs that aren't among those timed here. Atoms count as bonded within 1.22 times the sum of their covalent radii plus 0.1 Å, and hollows of different stacking aren't told apart.", "search": "The learned potential PET-MAD began 18 scans and 40 guesses with the bonds half made, and refined the lowest, which it also tried at 24 other places. Another learned potential climbed from 32 copies of the lowest tops. DFT tried 4 of the lowest paths, and a lower one may exist. Moves between sites and conformers are taken to be faster than the step. One calculator jumped between all these structures, which is the likely cause of any warning on its trajectory's energy.", "known_errors": ["Against 15 barriers of small molecules on Ru, Rh, Ir and NiAl, derived from measurements (three are those of functionals that match molecular beams, one of them RPBE), the mean absolute error was 0.41 eV (46% of the mean size) in rev-vdW-DF2, 0.50 (55%) in r²SCAN+rVV10, 0.35 (39%) in optB88-vdW and 0.16 (18%) in RPBE. On average rev-vdW-DF2 put the 7 from the gas 0.56 eV (77%) too low, the 5 splittings on the surface 0.29 eV (31%) too low and the 3 recombinations 0.28 eV (22%) too high. In rev-vdW-DF2, 29 differences between them of over 0.2 eV (0.87 on average) were 58% off, and 86% had the right sign. So rev-vdW-DF2 missed our pass mark (0.2 eV and 25%, with differences under 50% off and 85% right in sign). RPBE met it. Trends between faces are barely tested. No measured case had a halogen, a precursor or a large ligand, or was on Mo or a silicide.", "A random 162 steps were searched again on PET-MAD alone, about three times as hard and from another seed. In rev-vdW-DF2 its top was over 0.1 eV lower (about 14% of a typical barrier) in 24, and that much higher in 11. Only 10 of the lower ones were converged saddles that lead to the products, and those were at most 0.5 eV lower.", "As a test of the program alone, VASP made r²SCAN+rVV10 single points on the same structures for 1099 steps of smaller fragments without spin. Its barriers differed from our DFT code's by a mean 0.004 eV (0.6% of their mean size), and by at most 0.03."], "outcome": "The top is a saddle that was converged on DFT's forces, with a negative curvature along its mode. DFT relaxations from its two sides gave the structures before and after it. Those could stop at 0.05 eV/Å, so either may be a shelf and no true minimum.", "top_above_the_reactants_eV": {"rev-vdW-DF2": 1.35, "r²SCAN+rVV10": 1.41, "optB88-vdW": 1.31, "RPBE": 1.46, "range": "0.15 eV, 11% of their mean size (0.10 eV without RPBE)"}, "reaction_energy_eV": {"rev-vdW-DF2": 0.27, "r²SCAN+rVV10": 0.26, "optB88-vdW": 0.25, "RPBE": 0.48, "range": "0.23 eV, 73% of their mean size (0.02 eV without RPBE)", "signs": "agree"}, "rates": {"about": "By transition-state theory, at kT/h over the highest in free energy of the top and the two sides, with no tunnelling, diffusion or count of equivalent paths. Where two fragments meet, a constant is per site, and is to be multiplied by both coverages. The adsorbate's atoms vibrate harmonically on a rigid slab, with imaginary modes and those under 50 cm⁻¹ raised to that, which understates the entropy of what is loosely bound.", "°C": [200, 300, 400], "forward": {"rev-vdW-DF2_zero_point_change_to_the_top_eV": -0.06, "rev-vdW-DF2_prefactor_over_the_top_at_300_°C_per_s": "2.0e+13", "log10_rate_constant_per_s": {"rev-vdW-DF2": [-0.5, 2.0, 3.7], "r²SCAN+rVV10": [-1.1, 1.5, 3.3], "optB88-vdW": [0.0, 2.4, 4.1], "RPBE": [-1.6, 1.1, 2.9], "range": [1.6, 1.3, 1.2], "range_without_RPBE": [1.1, 0.9, 0.8]}}, "backward": {"rev-vdW-DF2_zero_point_change_to_the_top_eV": -0.02, "rev-vdW-DF2_prefactor_over_the_top_at_300_°C_per_s": "4.2e+13", "log10_rate_constant_per_s": {"rev-vdW-DF2": [2.3, 4.3, 5.7], "r²SCAN+rVV10": [1.5, 3.7, 5.2], "optB88-vdW": [2.5, 4.5, 5.9], "RPBE": [3.4, 5.2, 6.5], "range": [1.9, 1.5, 1.3], "range_without_RPBE": [1.0, 0.8, 0.7]}}}, "in_rev-vdW-DF2": {"apart": {"CH3CCCCH2*": "C to 1 Rh; C to 2 Al and 1 Rh (×2)", "CH2C*": "C to 1 Al and 2 Rh; C to 1 Rh", "CH3CC*": "C to 1 Al and 2 Rh (×2)"}, "along_the_path": {"before": {"eV_against_the_top_on_the_structures_mesh": -1.24, "parting_C4–C5_Å": 1.39, "bonded": "C to 1 Rh; C to 1 Al and 1 Rh (×3)"}, "top": {"eV_against_the_top_on_the_structures_mesh": 0.0, "parting_C4–C5_Å": 1.91, "bonded": "C to 1 Rh; C to 1 Al and 2 Rh; C to 1 Al and 1 Rh; C to 1 Al"}, "after": {"eV_against_the_top_on_the_structures_mesh": -0.83, "parting_C4–C5_Å": 2.91, "bonded": "C to 1 Rh; C to 1 Al and 2 Rh (×2); C to 1 Al and 1 Rh"}}, "at_the_top": {"bonds_to_the_slab_Å": {"C1–Rh(s)": [2.3], "C4–Al(s)": [1.95], "C4–Rh(s)": [2.17, 2.28], "C5–Rh(s)": [1.97], "C5–Al(s)": [2.3], "C6–Al(s)": [2.37]}, "own_bonds_Å": {"C1–C4": 1.4, "C4–C5": 1.91, "C5–C6": 1.26, "C6–C7": 1.46}, "bader_charge_e": -1.26, "bader_charges_e": {"C1": -0.1, "C4": -0.75, "C5": -0.3, "C6": -0.4, "C7": 0.08}, "work_function_eV": {"clean": 5.05, "with_it": 4.22}, "d_band_centre_of_the_bonded_atoms_when_clean_eV": -1.61, "largest_move_of_a_slab_atom_Å": 0.24, "wavenumbers_cm-1": "424i 53 77 89 176 193 210 242 309 329 378 454 507 681 882 935 983 994 1015 1267 1350 1405 1416 1434 1907 2924 2983 2993 2996 3064", "structure_Å": "C1 0.00 0.00 2.10; H2 -0.02 -0.96 2.64; H3 -0.58 0.80 2.58; C4 1.09 0.29 1.28; C5 2.08 1.90 1.55; C6 3.08 2.20 2.25; C7 4.01 2.33 3.37; H8 5.01 2.63 3.03; H9 3.65 3.07 4.09; H10 4.11 1.36 3.88; Rh(s) -0.58 -0.46 -0.07; Al(s) 2.22 -0.75 0.07; Rh(s) 1.00 1.96 -0.10; Al(s) 3.80 1.78 0.03"}}, "run_times": ["a search for a fragment's poses with the learned potential PET-MAD (74 atoms): 368 s on 16 vCPUs (AMD EPYC).", "a search for a step's saddles with the learned potential PET-MAD (74 atoms): 675 s on 16 vCPUs (AMD EPYC).", "rev-vdW-DF2 search for a saddle and its ends in our DFT code, with the learned potential PET-MAD choosing the steps, 2 runs (74 atoms): 224 to 1,086 s each on 16 vCPUs (AMD EPYC).", "rev-vdW-DF2 relaxation of a slab in our DFT code (64 atoms): 21 s on 16 vCPUs (AMD EPYC).", "rev-vdW-DF2 single point on a slab in our DFT code, with a search for lower electronic states, 3 runs (64 to 74 atoms): 12 to 164 s each on 16 vCPUs (AMD EPYC).", "r²SCAN+rVV10 single point on a slab in our DFT code, with a search for lower electronic states, 2 runs (64 to 74 atoms): 55 to 348 s each on 16 vCPUs (AMD EPYC, Intel Xeon).", "optB88-vdW single point on a slab in our DFT code, with a search for lower electronic states, 2 runs (64 to 74 atoms): 19 to 45 s each on 16 vCPUs (AMD EPYC).", "RPBE single point on a slab in our DFT code, with a search for lower electronic states, 2 runs (64 to 74 atoms): 16 to 131 s each on 16 vCPUs (AMD EPYC, Intel Xeon).", "searches for saddles and their ends with a learned potential, and not DFT (74 atoms): 20 s on one shared H100.", "rev-vdW-DF2 force constants of an adsorbate by finite differences in our DFT code, 2 runs (74 atoms): 253 s each on 16 vCPUs (AMD EPYC)."]}